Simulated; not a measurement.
{"formula": "LaInTeO6", "space_group": "P-31c", "property": "surface energy and band edges", "of": {"face": "(0 0 0 1)", "termination": "half a plane of La, with 3 O at 1.46 Å beneath it as cut"}, "method": {"name": "r²SCAN on a slab, with HSE06 for the band edges that are marked so", "program": "dft", "known_error": "In our tests on ten faces, ionisation energies were on average 0.4 eV off in HSE06 and 0.8 in r²SCAN, and up to 1.1 and 1.7 too low (MgO), and seven faces' affinities 0.3 and 0.4 eV off on average, and up to 0.9 and 1.2; the surface energy is untested."}, "notes": ["The band edges are the crystal's own, and leave out the face's states in the gap.", "The cut leaves half of one plane on each side, and a face that ends in a whole plane can have very different values.", "The cut breaks 11.8 La–O (2.46 Å) bonds per nm², for the two new faces together.", "The slab is bare and stoichiometric. A learned potential (PET-OMat) chose its cut and starting positions, from which r²SCAN relaxed it, with its middle held. A reconstruction may have been missed.", "The values leave out spin–orbit coupling.", "The remaining notes are on the crystal's structure and ground state.", "The gap in r²SCAN is typically 20 to 30% too narrow, by our tests."], "caution": "Some of these results are doubtful; see the notes after them.", "structure": {"cell": {"a": 5.41, "c": 10.24}, "sites": [["La", "2b", 0, 0, 0], ["In", "2c", "1/3", "2/3", 0.25], ["Te", "2d", "2/3", "1/3", 0.25], ["O", "12i", 0.0322, 0.381, 0.6424]], "relaxed_in": "r²SCAN", "starting_structure": "a calculated one from the Alexandria database", "slab": {"atoms": 108, "thickness_A": 30.7, "surface_cell": {"a": 5.41, "b": 9.37, "gamma": 90.0}}}, "values": {"surface_energy_J_per_m2": 1.16, "ionisation_energy_eV": 5.33, "electron_affinity_eV": 1.65, "ionisation_energy_hse06_eV": 6.07, "electron_affinity_hse06_eV": 1.3, "gap_at_face_eV": 3.36, "filled_surface_states_above_valence_top_eV": 0.31, "tensile_surface_stress_averaged_over_directions_N_per_m": -1.3, "outer_atoms_move_out_from_slab_middle_A": {"La": -0.61}}, "ground_state": {"method": "r²SCAN", "program": "dft", "energy_above_hull_meV_per_atom": 11, "magnetic_order": "none"}, "notes_on_the_results": {"notes": ["The surface stress isn't converged with thickness: a thinner slab gives -0.8 N/m."]}, "run_times": {"this_property": ["The learned potential PET-OMat, first guess at the structure, which DFT may not use (18 atoms): 14 s on 4 vCPUs (AMD EPYC).", "The learned potential PET-OMat, screening and relaxations of candidate slabs, 3 runs (at most 128 atoms): from 2.0 min (1 face) to 14 min (14 faces) on 16 vCPUs (AMD EPYC), summing to 21 min.", "r²SCAN relaxation in a fixed cell, 6 runs (6 k-points, cell with vacuum): from 22 s (54 atoms, 6 steps) to 67 s (108 atoms, 7 steps) on 16 vCPUs (AMD EPYC), summing to 4.6 min.", "r²SCAN single point, 10 runs: from 10 s (36 atoms, 36 k-points) to 44 s (108 atoms, 12 k-points, cell with vacuum) on 16 vCPUs (AMD EPYC), summing to 4.0 min.", "r²SCAN single point, 2 runs (18 atoms): 17 s (56 k-points) and 17 s (48 k-points) on 4 vCPUs (AMD EPYC).", "r²SCAN single point with band energies, 3 runs (bands at 22 k-points, cell with vacuum): from 82 s (90 atoms, 8 k-points) to 2.3 min (108 atoms, 12 k-points) on 16 vCPUs (AMD EPYC), summing to 5.6 min.", "r²SCAN single point with band energies (18 atoms, 32 k-points, bands at 1 k-point): 7 s on 4 vCPUs (AMD EPYC).", "HSE06 single point with band energies (18 atoms, 32 k-points, bands at 1 k-point): 26 s on 16 vCPUs (AMD EPYC).", "HSE06 single point, 3 runs (cell with vacuum): from 80 s (54 atoms, 3 k-points) to 2.8 min (72 atoms, 6 k-points) on 16 vCPUs (AMD EPYC), summing to 5.5 min.", "Together these used 11 vCPU-hours.", "These runs were for 3 cuts of its faces together."]}}